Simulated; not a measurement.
{"material": "amorphous SiO₂/largely crystalline HfO₂ with an oxide layer of 50% Ca and 50% Zr", "family": "dipole layers between amorphous silica and largely crystalline hafnia", "design": {"dopant": "Zr", "codopant": "Ca", "share": 50}, "added_cations_1e14_per_cm2": {"Ca": 3.63, "Zr": 3.63}, "method": "Learned potentials made this structure. NEP89 quenched the two films, and PET-MAD relaxed them, and then, with every mass set to 25 u, melted the middle of the stack at 5000 K, held it at 3200 K for 4.5 ps, cooled it to 1400 K in 9 ps and then to 100 K, and relaxed it. r²SCAN at 500 eV (PAW, Γ point, dipole correction) then relaxed it for up to 12 steps, towards 0.12 eV/Å. Atoms tagged 0 stayed where the potentials put them, and those tagged 2 moved as one body. The undoped stacks' and crystalline oxides' values were calculated beforehand in the DFT code, with the same PAW files. A threshold shift is the vacuum step of a blank, which is the same stack with a layer of HfO₂, less this stack's.", "check_against_measurements": "This method missed its check: for six elements, differences between mean shifts were 0.32 V off, where 0.25 was allowed and predicting no change gives 0.44. That supports a large change's direction, and not its size. The other quantities are unchecked. No measured shift was compared for Ca. No measured shift was compared for Zr.", "limits": "There is no silicon channel, gate metal or fixed charge, and the layer was put at the interface by hand. The potentials have no explicit long-range electrostatics. PET-MAD's energies favour large dipoles more than r²SCAN's do, so it probably exaggerates differences between layers. The slab's free faces can set its gap. The melt's height is fixed by an assumed volume for each oxide, which the added thickness mostly repeats.", "note": "This is one small glass. Its step scatters from glass to glass by 0.6 to 1.2 V, depending on the layer, so only the mean of many is a prediction. A state's shares are as the DFT code divides it among the atoms, and another division would give other shares.", "zero_of_the_shifts": "The blank only adds HfO₂ to HfO₂, which should shift nothing, yet its vacuum step lies 0.26 ± 0.05 V from that of the stack with no layer, for an unknown cause. So the zero of these shifts is unsure by about that much, and those from the blank were mostly more negative than the measured ones.", "threshold_shift_of_all_cells_V": {"mean": -0.482, "standard_error": 0.075, "cells": 127, "mean_from_the_stack_with_no_layer": -0.213}, "r2SCAN": {"vacuum_step_hafnia_less_silica_eV": -0.852, "slab_gap_eV": 4.207, "highest_filled_state_shares": {"Si": 0.04, "O": 0.94, "Hf": 0.0, "Zr": 0.0, "Ca": 0.01}, "lowest_empty_state_shares": {"Si": 0.01, "O": 0.31, "Hf": 0.07, "Zr": 0.59, "Ca": 0.01}, "threshold_shift_V": -0.656, "largest_force_left_eV_per_angstrom": 0.147, "dopants": {"Ca": {"effective_coordination_number": 5.06, "oxygen_bond_angstrom": 2.327, "share_of_its_oxygens_on_Si": 0.5, "share_of_its_oxygens_on_Hf": 0.55}, "Zr": {"effective_coordination_number": 5.77, "oxygen_bond_angstrom": 2.111, "share_of_its_oxygens_on_Si": 0.33, "share_of_its_oxygens_on_Hf": 0.67}}, "Si_O_Si_bridges": 42, "oxygens_on_one_Si": 12, "O_O_bonds": 0}, "structure_from_the_learned_potentials": {"cell_angstrom": [10.5, 10.5, 29.0], "elements": "Si O O O O O O Si O Si O O Si O Si Si O O O O O O O Si O Si Si Si O Si O O Si O Si O O O Si Si O O O O O O Si Si O O O O O O Si Si O O O O O Si Si O O O O Si O Si O Si O Hf Hf O Hf Hf Hf O O Hf Hf O O Hf Hf O Hf O O O O O O O Hf O Hf Hf O O O Hf O O O O O O Hf O O Hf O O O Hf O O O Hf O O O Hf O Hf O O O O O O O Hf Hf O Hf Hf O O O O O O Zr O O Zr Zr Zr Ca O O Ca O O O Ca O O O Ca", "tags": "00010101010100010110011010101001110000010110100111100011001011001011111012222121222122121121212221111221221122111111122222211221112121211221211111111111111111111111", "positions_angstrom": [[4.192, 7.309, 6.476], [10.113, 2.678, 7.152], [5.676, 0.878, 5.354], [0.995, 4.768, 16.386], [7.445, 2.252, 6.86], [1.821, 5.8, 14.233], [2.158, 2.069, 6.631], [5.46, 8.289, 12.115], [2.629, 6.923, 6.249], [3.162, 1.872, 12.5], [1.363, 6.406, 8.577], [2.386, 5.178, 10.991], [7.486, 5.762, 8.811], [6.693, 7.176, 8.697], [5.198, 10.013, 6.173], [8.303, 0.317, 10.066], [8.448, 8.192, 6.61], [7.478, 5.355, 10.385], [3.992, 8.275, 12.69], [10.499, 6.681, 6.209], [5.989, 3.708, 5.486], [3.9, 3.237, 10.138], [2.118, 7.811, 10.528], [3.377, 1.341, 7.426], [9.225, 8.887, 13.582], [1.363, 6.176, 6.949], [10.039, 10.107, 12.725], [5.959, 2.256, 6.236], [9.799, 0.967, 13.607], [1.162, 3.162, 7.312], [6.44, 9.789, 7.194], [7.613, 4.676, 12.967], [2.436, 6.433, 9.894], [9.368, 10.4, 11.228], [8.837, 1.728, 7.457], [5.156, 6.067, 6.117], [8.263, 9.516, 9.013], [6.666, 4.734, 7.856], [5.213, 7.354, 9.314], [8.206, 4.55, 14.498], [4.788, 8.552, 5.57], [4.36, 0.89, 11.877], [4.187, 6.131, 9.811], [4.737, 2.256, 7.336], [6.907, 0.739, 10.852], [1.644, 3.34, 8.868], [6.424, 5.077, 6.262], [5.998, 0.674, 12.218], [6.212, 1.75, 13.38], [3.442, 3.472, 12.656], [7.488, 5.646, 15.416], [8.926, 6.031, 8.127], [8.643, 1.626, 9.064], [3.774, 10.405, 6.842], [3.812, 4.409, 11.287], [6.756, 5.474, 11.866], [4.245, 7.67, 8.074], [7.83, 5.786, 5.762], [5.289, 8.504, 10.461], [1.404, 4.589, 6.626], [4.805, 0.195, 15.43], [9.485, 8.534, 15.157], [8.938, 6.659, 6.617], [8.978, 0.225, 6.845], [1.067, 9.64, 12.646], [2.813, 1.052, 8.924], [9.793, 4.859, 14.388], [2.549, 2.402, 9.824], [2.055, 1.759, 11.252], [0.495, 5.67, 15.123], [5.278, 4.842, 11.773], [8.029, 9.513, 7.402], [4.373, 6.929, 19.793], [9.612, 1.633, 23.219], [4.364, 9.466, 22.118], [0.866, 8.028, 23.643], [6.113, 1.631, 23.22], [0.636, 3.255, 17.736], [9.612, 6.882, 23.218], [4.357, 9.849, 19.954], [2.614, 8.35, 21.826], [7.862, 9.469, 22.121], [2.614, 6.879, 23.215], [6.319, 4.542, 17.976], [0.86, 5.587, 23.585], [0.863, 4.216, 22.117], [9.531, 5.774, 19.528], [7.858, 5.589, 23.592], [2.557, 0.864, 19.651], [0.893, 9.793, 19.905], [7.864, 2.782, 23.645], [2.067, 7.392, 18.478], [6.114, 3.102, 21.83], [2.396, 10.472, 17.91], [7.865, 8.031, 23.646], [4.363, 8.028, 23.644], [7.862, 4.219, 22.119], [3.753, 2.227, 16.458], [8.017, 8.362, 18.386], [6.019, 0.5, 19.415], [7.756, 9.689, 19.96], [2.614, 3.099, 21.824], [4.361, 2.778, 23.644], [5.737, 5.874, 16.319], [7.858, 0.34, 23.594], [9.601, 0.38, 21.634], [7.51, 0.525, 15.556], [10.477, 7.238, 15.394], [0.866, 2.778, 23.643], [2.609, 0.375, 21.633], [2.804, 5.649, 19.332], [6.379, 7.102, 17.877], [4.496, 4.402, 19.95], [4.488, 3.375, 17.99], [0.761, 1.885, 19.439], [0.857, 4.95, 19.903], [9.436, 4.424, 18.026], [0.864, 9.466, 22.117], [9.612, 8.354, 21.83], [6.109, 0.379, 21.634], [0.86, 0.337, 23.587], [4.363, 4.217, 22.117], [2.61, 5.625, 21.632], [7.773, 1.71, 19.746], [8.048, 3.054, 15.204], [6.114, 6.88, 23.219], [6.107, 5.628, 21.632], [6.062, 5.914, 19.578], [9.334, 1.933, 17.66], [7.853, 6.988, 19.878], [4.364, 0.337, 23.589], [9.863, 7.355, 18.304], [6.114, 8.353, 21.83], [4.361, 1.795, 19.367], [9.601, 5.629, 21.633], [7.827, 3.17, 18.373], [9.598, 0.648, 19.521], [9.613, 3.104, 21.83], [2.614, 1.63, 23.217], [0.925, 8.852, 17.797], [4.363, 5.586, 23.588], [10.287, 9.816, 15.779], [7.864, 4.435, 20.02], [2.494, 3.613, 18.444], [6.5, 7.035, 12.281], [3.986, 5.442, 17.481], [5.961, 2.039, 15.387], [8.124, 8.361, 16.05], [6.233, 2.034, 17.595], [6.256, 9.342, 15.745], [9.426, 1.255, 15.521], [2.671, 0.557, 15.84], [2.712, 9.702, 11.076], [6.207, 9.624, 12.763], [6.231, 9.686, 17.778], [2.917, 3.947, 14.994], [0.952, 1.911, 16.17], [9.532, 9.801, 18.114], [2.673, 1.406, 13.936], [2.209, 7.988, 13.922], [5.138, 7.673, 15.62], [5.249, 4.001, 15.49], [2.271, 9.06, 16.006], [4.153, 8.368, 18.116]]}, "structure_after_r2SCAN": {"cell_angstrom": [10.5, 10.5, 29.0], "elements": "Si O O O O O O Si O Si O O Si O Si Si O O O O O O O Si O Si Si Si O Si O O Si O Si O O O Si Si O O O O O O Si Si O O O O O O Si Si O O O O O Si Si O O O O Si O Si O Si O Hf Hf O Hf Hf Hf O O Hf Hf O O Hf Hf O Hf O O O O O O O Hf O Hf Hf O O O Hf O O O O O O Hf O O Hf O O O Hf O O O Hf O O O Hf O Hf O O O O O O O Hf Hf O Hf Hf O O O O O O Zr O O Zr Zr Zr Ca O O Ca O O O Ca O O O Ca", "tags": "00010101010100010110011010101001110000010110100111100011001011001011111012222121222122121121212221111221221122111111122222211221112121211221211111111111111111111111", "positions_angstrom": [[4.192, 7.309, 6.476], [10.113, 2.678, 7.152], [5.676, 0.878, 5.354], [1.325, 4.962, 15.997], [7.445, 2.252, 6.86], [2.0, 6.092, 13.836], [2.158, 2.069, 6.631], [5.472, 8.375, 12.091], [2.629, 6.923, 6.249], [3.171, 1.892, 12.414], [1.363, 6.406, 8.577], [2.395, 5.172, 10.95], [7.486, 5.762, 8.811], [6.693, 7.176, 8.697], [5.198, 10.013, 6.173], [8.296, 0.332, 10.021], [8.448, 8.192, 6.61], [7.459, 5.37, 10.372], [3.998, 8.443, 12.618], [10.499, 6.681, 6.209], [5.989, 3.708, 5.486], [3.937, 3.262, 10.087], [2.201, 7.844, 10.451], [3.377, 1.341, 7.426], [9.272, 9.03, 13.385], [1.363, 6.176, 6.949], [10.13, 10.26, 12.606], [5.959, 2.256, 6.236], [10.002, 1.068, 13.571], [1.162, 3.162, 7.312], [6.44, 9.789, 7.194], [7.711, 4.783, 12.879], [2.447, 6.435, 9.877], [9.375, 10.559, 11.176], [8.837, 1.728, 7.457], [5.156, 6.067, 6.117], [8.263, 9.516, 9.013], [6.666, 4.734, 7.856], [5.213, 7.354, 9.314], [8.418, 4.799, 14.352], [4.788, 8.552, 5.57], [4.392, 0.954, 11.758], [4.215, 6.106, 9.798], [4.737, 2.256, 7.336], [6.851, 0.702, 10.698], [1.644, 3.34, 8.868], [6.424, 5.077, 6.262], [6.013, 0.773, 12.083], [6.342, 1.935, 13.115], [3.477, 3.479, 12.605], [7.86, 6.079, 15.157], [8.926, 6.031, 8.127], [8.643, 1.626, 9.064], [3.774, 10.405, 6.842], [3.845, 4.443, 11.233], [6.76, 5.542, 11.846], [4.245, 7.67, 8.074], [7.83, 5.786, 5.762], [5.314, 8.534, 10.431], [1.404, 4.589, 6.626], [5.061, 0.554, 15.222], [9.669, 8.593, 14.899], [8.938, 6.659, 6.617], [8.978, 0.225, 6.845], [1.115, 9.722, 12.413], [2.813, 1.052, 8.924], [10.015, 4.909, 14.078], [2.574, 2.43, 9.799], [2.046, 1.818, 11.204], [0.709, 5.788, 14.723], [5.279, 4.905, 11.797], [8.029, 9.513, 7.402], [4.634, 7.355, 19.362], [9.885, 2.093, 22.801], [4.638, 9.926, 21.7], [1.139, 8.487, 23.224], [6.386, 2.091, 22.802], [0.85, 3.602, 17.43], [9.885, 7.342, 22.8], [4.759, 10.223, 19.587], [2.887, 8.809, 21.408], [8.135, 9.929, 21.703], [2.887, 7.339, 22.797], [6.521, 4.967, 17.592], [1.133, 6.046, 23.167], [1.136, 4.675, 21.698], [9.807, 6.232, 19.103], [8.131, 6.049, 23.174], [2.779, 1.647, 19.313], [0.966, 10.203, 19.485], [8.137, 3.241, 23.227], [2.312, 7.83, 18.203], [6.387, 3.561, 21.412], [2.725, 10.99, 17.756], [8.138, 8.49, 23.228], [4.636, 8.487, 23.226], [8.135, 4.679, 21.701], [4.102, 2.715, 15.999], [8.211, 8.815, 17.976], [6.296, 0.904, 19.024], [8.094, 10.155, 19.551], [2.886, 3.559, 21.406], [4.634, 3.238, 23.226], [6.046, 6.264, 15.925], [8.132, 0.8, 23.176], [9.874, 0.84, 21.216], [7.754, 0.872, 15.265], [10.578, 7.268, 15.056], [1.139, 3.237, 23.225], [2.882, 0.835, 21.215], [3.095, 6.126, 18.935], [6.576, 7.517, 17.506], [4.731, 4.852, 19.549], [4.755, 3.72, 17.69], [0.856, 2.385, 19.23], [1.149, 5.342, 19.4], [9.692, 4.898, 17.601], [1.137, 9.925, 21.699], [9.885, 8.814, 21.412], [6.382, 0.838, 21.216], [1.133, 0.796, 23.169], [4.636, 4.676, 21.699], [2.883, 6.085, 21.214], [8.011, 2.199, 19.341], [8.154, 3.444, 15.236], [6.387, 7.339, 22.8], [6.38, 6.088, 21.214], [6.346, 6.348, 19.183], [9.596, 2.399, 17.337], [8.119, 7.433, 19.455], [4.637, 0.796, 23.171], [10.128, 7.887, 17.952], [6.387, 8.812, 21.412], [4.724, 2.252, 19.146], [9.874, 6.089, 21.215], [8.069, 3.631, 17.925], [9.775, 1.09, 19.137], [9.886, 3.563, 21.412], [2.886, 2.09, 22.799], [1.183, 9.307, 17.564], [4.636, 6.045, 23.17], [10.698, 9.742, 15.449], [8.134, 4.897, 19.584], [2.759, 3.545, 18.193], [6.493, 7.108, 12.264], [4.09, 5.676, 17.046], [6.23, 2.458, 15.088], [8.326, 8.665, 15.798], [6.441, 2.43, 17.261], [6.508, 9.716, 15.24], [9.764, 1.162, 15.549], [3.015, 0.926, 15.694], [2.77, 9.752, 10.924], [6.238, 9.74, 12.745], [6.529, 10.08, 17.387], [3.335, 4.547, 14.772], [1.2, 2.06, 16.038], [9.692, 10.412, 17.503], [2.668, 1.236, 13.745], [2.247, 8.355, 13.911], [5.437, 8.011, 15.173], [5.612, 4.483, 14.992], [2.67, 9.421, 15.948], [4.411, 8.89, 17.762]]}, "run_times": ["melt and quench of 2 cells with the learned potential PET-MAD, 64 runs (164 atoms): 1,963 to 5,732 s each on 4 vCPUs (AMD EPYC, Intel Xeon).", "r²SCAN relaxation, 127 runs (164 atoms): 104 to 916 s each on 16 vCPUs (AMD EPYC, Intel Xeon).", "HSE06 single point, 4 runs (164 atoms): 477 to 692 s each on 16 vCPUs (AMD EPYC, Intel Xeon)."]}